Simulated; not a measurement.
{"film": "amorphous In–Ga oxide (In:Ga = 1:1)", "defect": "one added H", "method": "Plane-wave PAW DFT in VASP 6.6.1, with the potentials In_d, Ga_d_GW, Zn, O and H, at 450 eV, in a periodic amorphous cell of about 72 metal atoms, made self-consistent at the one k-point (¼, ¼, ¼). Each run begins with a rough one in PBEsol, which in a charged cell gives a BRMIX warning, as it starts from neutral atoms. Every run is a single point at a structure that r²SCAN relaxed in our DFT code, in a cell that a learned potential had quenched. A defect's structure is a minimum from a search about one site. It needn't be the lowest there, nor its charge the stable one. The cell has one defect for about 100 O, and a uniform background cancels any charge. Its O are matched to the perfect film's by the least movement, which also names any vacant site, and a distance from the defect is from the nearest of that site and its H. r²SCAN and LAK are meta-GGAs, and HSE06 is a screened hybrid. A shift is a core electron's binding energy, as XPS sees it, less its element's mean in the perfect cell. An initial-state shift has no hole, and is that of the depth of r²SCAN's 1s level, for the metals too. A shift with the hole comes from the cost in total energy of taking an electron from one atom's O 1s, In 3d, Ga 2p or Zn 2p shell and out of the cell, while the valence electrons relax, without spin, and the atoms and the other core electrons are held. That cost less the 1s level's depth is set against its mean over eight O, or two atoms of that metal, drawn at random from the perfect cell, and the difference is added to the initial-state shift. A defect's cell is aligned with the perfect one on the levels of the half of the atoms that lie furthest from the defect. The atoms described are any hydroxyl's O, the nearest metal to any H on metal and, where electrons are trapped, the nearby metal or pair of metals whose spheres gain most s electrons in r²SCAN. Beside an H, those must also match the metals that hold the electrons in our DFT code. If that leaves no O or no metal, the most changed one is added, which is that within 4 Å whose 1s level the defect moves most, up or down. In, Ga and Zn count as bonded to O within 2.65, 2.35 and 2.5 Å, and to H within 2.45, 2.2 and 2.25, and H to O within 1.3.", "film's_making": "The film is modelled by 8 cubic, periodic and stoichiometric cells of 180 atoms, with no surface and no hydrogen of their own. A learned potential cooled each from a melt, at 10 K/ps from 1,900 to 700 K, at no pressure. r²SCAN relaxed the cells to zero pressure, though a cube keeps a shear stress of about 1 GPa, and aged them: it put a vacancy (neutral, and +2) or a proton at each O, or a hydride beside each metal atom, relaxed, undid that and relaxed again, and kept any form that was over 0.04 eV lower with no O–O or metal–metal bond. A wider search can still find lower ones. A sputtered or ALD film isn't made so, and its structure may differ.", "known_errors": "An initial-state shift can have the wrong sign beside a defect: in our first 450 or so defects, r²SCAN's hole added 0.4 to 1.0 eV at a hydroxyl, and took 0.3 to 1.0 eV from a metal with trapped electrons, 0.2 ± 0.1 from a hydride's metal and 0.1 ± 0.2 from an O beside a vacancy. Beside a charged defect that was alone, with no free carriers, the shifts would be roughly 0.2 eV higher for each positive charge and lower for each negative one, which can be 100% of them, and that isn't added. The few drawn atoms leave the zero of the shifts with a hole unsure by about 0.04 eV, or 8% of a shift of 0.5 eV. In five defects' cells, a cutoff of 600 eV or four k-points moved r²SCAN's shifts by at most 0.01 eV, or 2% of their mean size. Between gases, such shifts were within about 5% of those of PySCF with all electrons, though each metal had only two or three gases. No larger cell was tried, and no second code has repeated a film.", "lab_check": "Against hydroxyls' measured O 1s shifts in eight crystalline hydroxides and oxyhydroxides, r²SCAN's were 14% (0.16 eV) off on average, mostly too small, which passes our bar of 25%. LAK's and HSE06's were 12% off. In amorphous InGaZnO₄, ZnGa₂O₄ and ZnAl₂O₄, seven separations of O 1s from a metal's line, less the same in that metal's own oxide, were 92% (0.23 eV) off in r²SCAN, which misses that bar, though the sources themselves scatter by 0.1 to 0.3 eV. The shifts of metal–metal bonds in GaSe and InSe had the right sign and were 33% too small, but are too few for a test. No shift at a vacancy or a hydride was checked.", "series": "XPS shifts: added H atoms in amorphous In–Ga oxide (In:Ga = 1:1)", "cell": {"name": "cell 1, site 163", "atoms_with_no_defect": "In36 Ga36 O108", "side_Å": 13.14, "film's_density_g/cm³": 6.02}, "charge": "−1", "hydrogen_is": "H on metal", "atoms_within_4_Å_of_the_defect_or_described_below,_by_their_numbers_in_this_cell,_xyz_in_Å": "H 180: 0.00 0.00 0.00; Ga 46: -0.78 -0.85 1.34; In 12: 1.21 1.06 -1.15; O 80: 1.05 -0.75 -2.11; O 150: 0.16 0.30 2.50; O 100: 0.50 -2.24 1.28; O 96: -2.36 -1.14 0.41; In 10: 1.38 -2.20 -0.66; O 109: -1.99 1.81 -0.31; O 137: 2.78 -0.61 0.37; O 94: 0.73 2.78 -0.03; In 11: 1.96 -0.68 2.33; O 99: -0.13 1.85 -2.66; O 126: -1.91 -0.64 -2.59; In 14: -2.20 -2.25 -1.29; Ga 48: -0.97 3.32 0.08; In 27: -2.15 1.47 -2.41; O 148: -0.57 -3.58 -0.76; O 153: -1.87 -1.45 2.92; Ga 53: -3.33 1.69 0.91; O 72: 3.03 2.09 -1.23; O 163: -2.57 1.58 2.56", "about_this_form": ["This form came from a search for H on metal, which usually isn't the lowest at this charge: in r²SCAN a hydroxyl beside a metal–metal bond is often lower.", "The film doesn't go back once this defect is undone, so its changes include a lasting rearrangement."], "atoms": [{"line": "O 1s of atom 100", "is": "the most changed O within 4 Å", "neighbours_(and_how_many_O_each_metal_has)": "Ga at 1.89 Å (4 O), In at 2.14 Å (6 O), Ga at 2.18 Å (5 O), In at 2.37 Å (6 O)", "from_the_defect_Å": 2.63, "in_the_perfect_film": "Ga at 1.89 Å (5 O), In at 2.02 Å (6 O), In at 2.19 Å (5 O)", "moved_from_there_Å": 1.38, "initial-state_shift_in_r²SCAN_eV": -0.13, "of_which_the_change_from_the_perfect_film_eV": 0.4, "shift_with_the_hole_eV": {"r²SCAN": -0.28, "LAK": -0.29, "HSE06": -0.29}}, {"line": "Ga 2p of atom 46", "is": "the nearest metal to an H on metal", "neighbours": "O at 1.85, 1.89, 1.89 and 2.02 Å; H at 1.76 Å; nearest metal In at 2.91 Å", "from_the_defect_Å": 1.76, "in_the_perfect_film": "O at 1.88, 1.89, 1.90, 2.02 and 2.07 Å; nearest metal In at 2.88 Å", "moved_from_there_Å": 0.68, "initial-state_shift_in_r²SCAN_eV": -0.16, "of_which_the_change_from_the_perfect_film_eV": 0.12, "shift_with_the_hole_eV": {"r²SCAN": -0.4, "LAK": -0.41, "HSE06": -0.42}}], "other_atoms_within_4_Å": {"columns": "the atom (and its neighbours), its distance from the defect in Å, its initial-state shift in r²SCAN, and the change in that from the perfect film, in eV", "rows": ["In 12 (4 O and 1 H, was 5 O) 1.98 -0.24 -0.29", "O 80 (In2Ga) 2.47 -0.36 -0.03", "O 150 (In2Ga) 2.53 -0.37 0.24", "O 96 (In2Ga) 2.65 0.04 0.15", "In 10 (6 O) 2.68 0.04 0.22", "O 109 (InGa2) 2.70 0.10 -0.06", "O 137 (In2Ga) 2.87 -0.27 0.09", "O 94 (InGa2) 2.87 -0.26 -0.29", "In 11 (6 O, was 5 O) 3.12 0.30 0.06", "O 99 (In2Ga) 3.24 -0.30 0.14", "O 126 (In2Ga) 3.28 0.15 0.06", "In 14 (5 O, was 6 O) 3.40 0.08 -0.05", "Ga 48 (4 O) 3.46 -0.16 -0.17", "In 27 (5 O) 3.55 -0.08 0.11", "O 148 (In2Ga2) 3.70 0.03 -0.07", "O 153 (In3Ga, was In2Ga) 3.76 -0.26 0.18", "Ga 53 (4 O) 3.85 0.03 0.04", "O 72 (In2Ga, was In2Ga2) 3.89 -0.56 -0.29", "O 163 (InGa2, was Ga3) 3.95 -0.30 -0.24"]}, "initial-state_shifts_in_r²SCAN_of_the_cell's_108_O": {"mean_change_from_the_perfect_film_of_the_13_within_4_Å_eV": 0.02, "greatest_eV": {"here": 1.08, "at_the_same_sites_in_the_perfect_film": 0.97}, "number_over_+0.8_eV": {"here": 4, "at_the_same_sites_in_the_perfect_film": 2}}, "rough_addition_to_the_shifts_beside_the_defect_if_it_were_alone,_with_no_background_or_free_carriers,_as_a_point_charge_in_the_film's_calculated_static_permittivity_eV": -0.2, "mean_seconds_for_one_hole_on_16_vCPUs,_with_the_last_two_starting_from_r²SCAN's_orbitals": {"the start in PBEsol": 226, "r²SCAN": 400, "LAK": 598, "HSE06": 3034}, "run_times": ["r²SCAN ground state, with core levels and field gradients, in VASP, 2 runs (180 to 181 atoms): 695 to 832 s each on 16 vCPUs (AMD EPYC, Intel Xeon).", "single points with a core hole in r²SCAN, then LAK, then HSE06, in VASP, 2 runs (181 atoms): 3,359 to 5,157 s each on 16 vCPUs (Intel Xeon).", "LAK ground state, with core levels and field gradients, in VASP (181 atoms): 974 s on 16 vCPUs (AMD EPYC).", "HSE06 ground state, with core levels and field gradients, in VASP (181 atoms): 2,950 s on 16 vCPUs (Intel Xeon)."]}